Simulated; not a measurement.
{"formula": "Bi2ZnVO6", "space_group": "Cm", "property": "effective masses", "method": {"name": "r²SCAN+U without spin–orbit coupling or phonons, as the bare bands' conductivity masses, averaged over each edge's carriers at 300 K", "program": "The DFT code and BoltzTraP2 26.3.1"}, "notes": ["A carrier's mass is the harmonic mean over directions.", "The distance to the next band is the least at one k-point, among the states within 0.1 eV of the edge.", "Spin–orbit coupling on its heavy atoms can change the masses markedly.", "The moments are held in their order, which a real crystal may have lost at 300 K. Another order, even of nearly the same energy, can halve or double a heavy mass.", "These masses can depend strongly on the U, and with the same U two codes differed by a quarter in one of our tests. Real carriers in such a crystal may hop as small polarons, which are left out.", "The remaining notes are on the crystal's structure and ground state.", "With spin–orbit coupling a gap in r²SCAN+U is usually too narrow, so it needn't be nearer the real one than the gap without.", "r²SCAN+U can choose the wrong magnetic order, or give one to a crystal that really has none.", "A U can give moments to a compound with one d electron that really has none, as it does the metal SrVO₃, and VO₂, whose ions really pair."], "caution": "Some of these results are doubtful; see the notes after them.", "values": {"electron_mass_mₑ": 0.39, "electron_masses_by_direction_mₑ": {"along b": 0.36, "at 4° from a": 0.38, "at 4° from the normal to the ab plane": 0.42}, "electron_density_of_states_mass_mₑ": 0.38, "effective_density_of_conduction_states_at_300_K_per_cm3": 5.9e+18, "distance_to_the_next_conduction_band_of_its_spin_eV": 0.66, "hole_mass_mₑ": 6.1, "hole_masses_by_direction_mₑ": {"along b": 4.4, "at 14° from a": 4.8, "at 14° from the normal to the ab plane": 17}, "hole_density_of_states_mass_mₑ": 8.9, "effective_density_of_valence_states_at_300_K_per_cm3": 6.6e+20, "distance_to_the_next_valence_band_of_its_spin_eV": 0.89}, "structure": {"cell": {"a": 7.605, "b": 7.467, "c": 6.011, "beta": 127.64}, "sites": [["Bi", "4b", 0, 0.2367, 0], ["Zn", "2a", 0.0541, 0, 0.5527], ["V", "2a", 0.5629, 0, 0.5966], ["O", "2a", 0.3922, 0, 0.7305], ["O", "2a", 0.3851, 0, 0.2432], ["O", "2a", 0.8702, 0, 0.7045], ["O", "2a", 0.8988, 0, 0.1598], ["O", "4b", 0.1351, 0.2531, 0.7267]], "relaxed_in": "r²SCAN+U (U = 1 eV on V)", "starting_structure": "a calculated one from the Alexandria database"}, "ground_state": {"method": "r²SCAN+U", "program": "dft", "energy_above_hull_meV_per_atom": 28, "magnetic_order": "antiferromagnetic"}, "notes_on_the_results": {"notes": ["The gap of these bands, 1.44 eV, is well under HSE06's, 2.53, but HSE06 can overstate the gaps of such compounds, so either may be the nearer.", "The magnetic cell is twice as large as the crystal's primitive cell. That folds the bands, so the next band can be the same one, brought from another wavevector."], "on_the_method": {"known_error": "We have no test on magnets or on bands as narrow as its holes', whose masses depend strongly on the functional and the U, and whose real carriers often hop as small polarons."}}, "run_times": {"this_property": ["r²SCAN+U single point with band energies, 6 runs (20 atoms, 144 k-points, spin-polarised): from 34 s (bands at 58 k-points) to 94 s (bands at 320 k-points) on 16 vCPUs (AMD EPYC), summing to 6.5 min.", "BoltzTraP2, band interpolation and Boltzmann transport (20 atoms, 4 bands, 549 irreducible k-points): 22 s on 4 vCPUs (AMD EPYC).", "Together these used 1.8 vCPU-hours."]}}